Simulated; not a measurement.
{"formula": "Li2Ba3NpO6", "space_group": "C2/m", "property": "band gap", "method": {"name": "HSE06, without phonons or spin–orbit coupling", "program": "dft", "known_error": "We have no test on such magnets, and in our tests on four magnetic dioxides of actinides HSE06 missed the measured gap by 0.3 eV on average."}, "notes": ["Whether the gap is direct is judged in the zone of the magnetic cell, which is twice as large as the crystal's primitive cell and folds its bands.", "HSE06 with spin–orbit coupling isn't set up here for magnets.", "Spin–orbit coupling, which is left out, splits a partly filled f shell, and may change this gap markedly.", "The remaining notes are on the crystal's structure and ground state.", "A partly filled 5f shell has several states in r²SCAN, and a calculation can end in one that is up to 0.1 eV per atom above the lowest, with another gap and another ranking of the magnetic orders. An order of the 5f electrons can distort a crystal far more here than it really does: in our tests it strained a cubic one by 3.5%.", "The ground state's moments on neptunium are the spins alone, without the orbital moments that spin–orbit coupling brings. The real moments on neptunium, and their order, may be quite different, or they may vanish.", "r²SCAN can give a metal moments that are too large, or that the real one lacks, and can choose the wrong order."], "caution": "The crystal's structure or ground state is in some doubt; see the notes after the results.", "structure": {"cell": {"a": 10.423, "b": 6.01, "c": 7.075, "beta": 92.31}, "sites": [["Li", "4i", 0.3328, 0, 0.7709], ["Ba", "2a", 0, 0, 0], ["Ba", "4i", 0.3286, 0, 0.3554], ["Np", "2c", 0, 0, 0.5], ["O", "4i", 0.1569, 0, 0.7057], ["O", "8j", 0.0944, 0.244, 0.3324]], "relaxed_in": "r²SCAN", "starting_structure": "a calculated one from the Alexandria database"}, "values": {"band_gap_eV": 0.08, "gap_type": "indirect", "least_direct_gap_eV": 0.44, "band_gap_with_spin_orbit_eV": null}, "ground_state": {"method": "r²SCAN", "program": "dft", "energy_above_hull_meV_per_atom": 112, "band_gap_eV": 0.0, "band_gap_with_spin_orbit_eV": 0.0, "magnetic_order": "antiferromagnetic"}, "notes_on_the_results": {"notes": ["The remaining notes are on the crystal's structure and ground state.", "The crystal's relaxation began in space group P-3m1 with 12 atoms in the primitive cell, and didn't keep that symmetry.", "r²SCAN puts the filled 5f levels of neptunium too high and the empty ones too low, which can close a gap. Such salts are usually insulators, so the real crystal may well have a gap."]}, "run_times": {"this_property": ["HSE06 single point with band energies, 3 runs (24 atoms, 48 k-points, spin-polarised): from 24 min to 27 min (both of those: bands at 4 k-points) on 32 vCPUs (Intel Xeon), summing to 79 min.", "PBEsol+U single point, 2 runs (24 atoms, 8 k-points, spin-polarised): 36 to 61 s each on 4 vCPUs (Intel Xeon).", "PBEsol+U single point, 2 runs (24 atoms, 8 k-points, spin-polarised): 56 to 59 s each on 16 vCPUs (Intel Xeon).", "PBEsol+U search for the lowest filling of the orbitals (24 atoms, 8 k-points, spin-polarised, light settings): 4.8 min on 4 vCPUs (Intel Xeon).", "Together these used 43 vCPU-hours."]}}